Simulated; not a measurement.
{"material": "Fm-3m NdSb(100) on Fm-3m Au(100)", "family": "joints between two conductors", "design": {"substrate": "Au", "film": "NdSb", "fit": 1}, "method": "One abrupt interface between two stoichiometric slabs in vacuum, at 0 K, with the film strained to the substrate. Indices are on the axes of each space group's standard setting. Each crystal was relaxed beforehand in r²SCAN+rVV10 in VASP. The learned potential PET-MAD ranked its faces and endings, and with D3 chose the arrangement, and but for magnetic metals and some other magnets set the film's thinning and inner displacements and each slab's far face, which DFT holds as they are. r²SCAN+rVV10 in our DFT code (PAW, 480 eV, dipole correction) relaxed up to 6 Å on each side of the interface, and the same atoms of each slab alone, for up to three pairs of endings. The values are those of the pair with the highest work of separation less the cost of its two cuts, which is the potential's less what the bare slabs gain in DFT.", "check_against_measurements": {"summary": "The works were compared with published values for 30 pairs. The 6 pairs of solid elements, whose values rest on estimated surface energies, were 0.27 J/m² off (root mean square), but the 24 of a metal on a carbide, nitride or boride, mostly measured as liquid drops and then raised by 28% (the median by which the solid metals' calculated surface energies exceed their liquids' measured surface tensions), were 1.3 J/m² too high on average, and their differences hardly beat predicting none (1.15 against 1.26 J/m²). The work functions of 41 faces, nearly all of elements, were 0.31 eV off, and 0.11 eV too low on average. Works between other compounds, and the distance, are unchecked. About a fifth of the library was added after this comparison: most of its magnets, ordered alloys and semimetals, every crystal of over 24 atoms, and those with Pr, Nd or a noble gas.", "properties": {"work of separation": {"bar": "missed, with an error in a change of 1.18 J/m², against a bar of 0.45 and 1.44 for predicting no change", "least_change_taken_as_resolved": "1.45 J/m²"}, "contact potential": {"bar": "missed, with an error in a change of 0.41 eV, against a bar of 0.30 and 0.82 for predicting no change", "least_change_taken_as_resolved": "0.45 eV"}}}, "warnings": ["The 4f electrons of Nd are held in the core, as for a trivalent atom, by pslibrary's PAW files with an added f projector that was set by agreement with VASP.", "Nothing tests how far the two crystals would react in time, or whether this interface could be grown. Other faces, endings or oxygen contents can give very different values."], "caution": "Some of these results are doubtful; see the notes after them.", "substrate": {"formula": "Au", "space_group": "Fm-3m", "lattice_lengths_A": [4.112, 4.112, 4.112], "face": "(100)", "cells_in_the_ending": 1, "outer_planes_before_relaxing": "Au, Au at 2.1 Å", "bare_work_function_eV": 5.13}, "film": {"formula": "NdSb", "space_group": "Fm-3m", "lattice_lengths_A": [6.386, 6.386, 6.386], "face": "(100)", "cells_in_the_ending": 1, "outer_planes_before_relaxing": "NdSb, NdSb at 3.2 Å", "on_the_relaxed_bare_face": "each element's outermost atom lies at a depth of 0.0 Å for Sb and 0.2 Å for Nd", "note": "The lattice lengths are the unstrained crystal's, and the bare levels the strained film's.", "bare_work_function_eV": 3.98}, "fit": "2 cells of NdSb(100) on 5 of Au(100), with [010] along [01-3], in 42.3 Å² and 46 atoms; the film is strained by +1.8% and +1.8% in the plane and −0.2% along its normal", "values": {"work_of_separation_J_per_m2": 1.86, "shortest_distance_across_A": 2.79, "contact_potential_eV": -1.14}, "standard_errors": {"contact_potential_eV": 0.06}, "definitions": {"work_of_separation_J_per_m2": "The energy to part the interface into two relaxed slabs, with the film still strained.", "shortest_distance_across_A": "The shortest distance between an atom of the substrate and one of the film.", "contact_potential_eV": "The film's work function less the substrate's, on the bare faces that join.", "standard_errors": "Rough allowances for tied endings, a field in a slab, charge in r²SCAN's bands or a semimetal's gap on the k-mesh. They aren't statistical, and leave out the method's own error."}, "search": ["the learned potential PET-MAD, with D3's dispersion, relaxed 32 placings, and has a work of separation of 1.78 J/m² for this one", "NdSb ends, before relaxing and in one cell of its face, in NdSb, NdSb at 3.2 Å", "the potential has no spin, and was given La in place of Nd"], "other_endings": [], "bonding": "shortest distance across 2.79 Å (Sb–Au, the film's atom first); contacts within 1.17 times their covalent radii and 0.7 Å of both atoms' shortest: Sb–Au 9.5 per nm² at 2.79 Å, Nd–Au 11.8 per nm² at 2.86–3.18 Å", "structure": {"cell_A": [[2.907, 5.815, 0.0], [-5.815, 2.907, 0.0], [0.0, 0.0, 35.84]], "symbols": "Au Au Au Au Au Au Au Au Au Au Au Au Au Au Au Au Au Au Au Au Au Au Au Au Au Au Au Au Au Au Nd Sb Nd Sb Nd Sb Nd Sb Nd Sb Nd Sb Nd Sb Nd Sb", "substrate_atoms": 30, "positions_from_the_learned_potential_A": [[-1.45, 4.35, 6.61], [-2.91, 2.9, 8.65], [-1.45, 4.36, 10.72], [-2.9, 2.92, 12.79], [-1.36, 4.4, 14.82], [-2.9, 2.92, 16.58], [-1.45, 7.26, 6.61], [-2.91, 5.81, 8.65], [-1.45, 7.27, 10.72], [-2.91, 5.82, 12.78], [-1.52, 7.24, 14.82], [-2.92, 5.75, 17.02], [-4.36, 4.35, 6.61], [-2.91, 8.71, 8.65], [-4.35, 4.36, 10.72], [-5.81, 2.91, 12.78], [-4.39, 4.45, 14.82], [-5.73, 2.89, 17.02], [1.46, 4.35, 6.61], [0.0, 2.9, 8.65], [1.46, 4.36, 10.72], [0.01, 2.92, 12.77], [1.47, 4.37, 14.99], [-0.06, 2.94, 17.02], [-1.45, 1.45, 6.61], [0.0, 5.81, 8.65], [-1.45, 1.46, 10.72], [0.02, 5.82, 12.77], [-1.42, 1.39, 14.82], [0.04, 5.9, 17.02], [-1.44, 5.82, 29.06], [1.47, 4.37, 29.23], [1.48, 4.36, 25.93], [-1.44, 5.82, 25.9], [-1.44, 5.82, 22.66], [1.47, 4.37, 22.67], [1.47, 4.36, 19.45], [-1.45, 5.81, 19.43], [0.02, 1.46, 29.06], [-2.89, 2.91, 29.23], [-2.88, 2.91, 25.93], [0.02, 1.46, 25.9], [0.02, 1.46, 22.66], [-2.89, 2.92, 22.67], [-2.9, 2.9, 19.44], [0.01, 1.46, 19.43]], "relaxed_positions_A": [[-1.45, 4.35, 6.61], [-2.91, 2.9, 8.65], [-1.45, 4.36, 10.72], [-2.9, 2.91, 12.78], [-1.36, 4.4, 14.8], [-2.9, 2.92, 16.57], [-1.45, 7.26, 6.61], [-2.91, 5.81, 8.65], [-1.45, 7.27, 10.72], [-2.91, 5.82, 12.77], [-1.52, 7.24, 14.8], [-2.95, 5.74, 17.01], [-4.36, 4.35, 6.61], [-2.91, 8.71, 8.65], [-4.35, 4.36, 10.72], [-5.81, 2.91, 12.77], [-4.38, 4.45, 14.8], [-5.72, 2.86, 17.01], [1.46, 4.35, 6.61], [0.0, 2.9, 8.65], [1.46, 4.36, 10.72], [0.01, 2.92, 12.77], [1.46, 4.37, 15.0], [-0.08, 2.97, 17.01], [-1.45, 1.45, 6.61], [0.0, 5.81, 8.65], [-1.45, 1.46, 10.72], [0.02, 5.82, 12.77], [-1.42, 1.38, 14.8], [0.07, 5.91, 17.01], [-1.44, 5.82, 28.87], [1.46, 4.37, 29.03], [1.47, 4.37, 25.73], [-1.44, 5.82, 25.71], [-1.44, 5.82, 22.56], [1.47, 4.36, 22.57], [1.47, 4.37, 19.42], [-1.44, 5.82, 19.36], [0.01, 1.46, 28.87], [-2.9, 2.91, 29.03], [-2.89, 2.91, 25.73], [0.01, 1.46, 25.71], [0.01, 1.46, 22.56], [-2.89, 2.91, 22.57], [-2.89, 2.91, 19.43], [0.01, 1.46, 19.36]], "largest_force_eV_per_A": 0.012}, "notes_on_the_results": {"warnings": ["NdSb has few states at its Fermi level, which its faces, strain or doping can therefore move, and it's calculated without spin–orbit coupling. On this k-mesh its slab shows a gap of 0.11 eV, within which that level is unsure, and the standard errors allow half of it."]}, "run_times": ["structure search with the learned potential PET-MAD and D3 (46 atoms): 80 s on 16 vCPUs (AMD EPYC).", "r²SCAN+rVV10 relaxation of a slab in our DFT code, 3 runs (16 to 46 atoms): 35 to 338 s each on 16 vCPUs (AMD EPYC, Intel Xeon).", "r²SCAN+rVV10 single point of a slab in our DFT code, 3 runs (16 to 46 atoms): 56 to 519 s each on 16 vCPUs (AMD EPYC, Intel Xeon)."]}